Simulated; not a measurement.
{"material": "LuAg2", "space_group": "I4/mmm (139)", "method": "Plane-wave PAW DFT in our DFT code, on a perfect, fully ordered crystal, which may really be disordered, or stable only at another pressure or temperature. The main method, r²SCAN, relaxed it at 0 K within its space group, and searched its primitive cell for a lower electronic or magnetic state. Its Fermi surface is in r²SCAN, PBEsol, LAK (the meta-GGA of Lebeda, Aschebrock and Kümmel), HSE06 and r²SCAN with spin–orbit coupling, all from that structure and any moments, with no further search. Spin–orbit coupling is left out unless it's named. The interpolated bands were cut into sheets at a row of energies, for a thermal mean at 295 K, and Chambers's formula was summed over the electrons' semiclassical orbits on them, without magnetic breakdown. Except in any section on phonons, the scattering isn't calculated. Every state is assumed to have either the same mean free path λ or the same relaxation time, whose size then cancels from the weak-field Hall coefficient.", "definitions": "The Hall tensor R is that of E = (R B) × J, and is negative for electrons. Its mean is a third of its trace. The Hall density is 1/|eR|, from that mean, and counts the carriers only for a single round pocket. ρλ is the resistivity times an equal path, and its mean is that of the mean conductivity. The Hall mobility is the size of the mean R over the mean resistivity, so in an anisotropic metal it mixes directions. It's left out where the anisotropy is extreme, or puts it above the mobility for every choice of axes. The ballistic conductance is per area of the named plane. x lies along a, y in the plane of a and b, and z at right angles to both.", "tests": "Our tests, as shares of a Hall tensor's largest component (or of 0.5e-10 m³/C, if that is more), for assumed scattering: in the main method, finer meshes and sheets moved about 4,000 metals' tensors at 0 K by a median 0.3%, about one in 100 by over 10%, and the worst by 56%. Our own sum over the triangles stands in for the orbits where the usual sheets failed, where ρλ differs over tenfold between directions, or where the tensors at 0 and 295 K lie very far apart. In PBEsol, VASP with BoltzTraP2 repeated 131 cells of up to 8 atoms within a median 2.5% for equal paths and 5% for equal times, though a tenth were over about 20% off, and the worst 73%. The finer settings moved the mean transverse magnetoresistance at 100 T nm by a median 0.3% of itself and up to 20%, where it's over 0.001%. HSE06's k-mesh is twice as coarse as the others', and neither it nor the phonons' meshes were tested.", "lab_check": "Our Hall coefficients missed their lab check, which was fixed beforehand for equal paths. In 15 nonmagnetic compounds at room temperature, two of them silicides and none an aluminide, the main method's differed from the measured ones by a median 59%, with one sign wrong, and 5 of 14 elements' signs were wrong too. For equal times the compounds' differed by 57%, with no sign wrong. With the phonons' own scattering they differed by 39%, with no sign wrong, in the 14 that gave a value. Most of the measurements are of films or were read off figures, and three doubtful ones were left out. Other studies of three of our worst misses, which we looked for only afterwards, differ from those used by up to tenfold and lie nearer to ours, so these figures may overstate our errors up to twofold.", "series": ["Crystals in I4/mmm with 2 Ag and 1 X in the primitive cell: Hall coefficients"], "with_the_phonons'_scattering": {"method": "The linearised Boltzmann equation was solved at 295 K, at each functional's own 0 K lattice and without spin–orbit coupling, with harmonic phonons and their couplings from density-functional perturbation theory. It leaves out thermal expansion, anharmonicity, defects and all other scattering. The mean free path is ρλ over the resistivity, averaged over three axes.", "by_method": {"r²SCAN": {"Hall_coefficient_1e-10_m3_C": {"field along a": -3.18, "field along c": 0.998, "mean": -1.79}, "resistivity_uohm_cm": {"along a": 7.6, "along c": 7.4, "mean": 7.53}, "mean_free_path_nm": 21.3, "Hall_mobility_cm2_V_s": 24.0, "cell_lengths_A": [3.634, 3.634, 9.112]}, "PBEsol": {"Hall_coefficient_1e-10_m3_C": {"field along a": -3.13, "field along c": 1.05, "mean": -1.74}, "resistivity_uohm_cm": {"along a": 7.23, "along c": 7.47, "mean": 7.3}, "mean_free_path_nm": 21.5, "Hall_mobility_cm2_V_s": 24.0, "cell_lengths_A": [3.602, 3.602, 9.014]}, "RPBE": {"Hall_coefficient_1e-10_m3_C": {"field along a": -3.0, "field along c": 0.57, "mean": -1.81}, "resistivity_uohm_cm": {"along a": 7.8, "along c": 7.26, "mean": 7.61}, "mean_free_path_nm": 21.2, "Hall_mobility_cm2_V_s": 24.0, "cell_lengths_A": [3.723, 3.723, 9.314]}}, "the_resistivity's_lab_check": "This method missed its lab check. At room temperature the main method differed from the measured phonon-limited resistivities of 10 compounds by a factor of 1.6 on average (7 too low). Studies of one compound can differ by 70%. It differed from 16 less certain values, most of which include defects' resistance, by a factor of 1.9 on average (15 too low)."}, "Hall_coefficient_at_295_K_for_assumed_scattering_1e-10_m3_C": {"r²SCAN": {"equal_mean_free_paths": {"field along a": -3.06, "field along c": 3.14, "mean": -0.995}, "equal_relaxation_times": {"field along a": -3.71, "field along c": 0.672, "mean": -2.25}}, "PBEsol": {"equal_mean_free_paths": {"field along a": -3.43, "field along c": 2.94, "mean": -1.3}, "equal_relaxation_times": {"field along a": -3.61, "field along c": 0.571, "mean": -2.22}}, "LAK": {"equal_mean_free_paths": {"field along a": -2.36, "field along c": 3.15, "mean": -0.525}, "equal_relaxation_times": {"field along a": -3.5, "field along c": 0.701, "mean": -2.1}}, "HSE06": {"equal_mean_free_paths": {"field along a": -2.74, "field along c": 3.23, "mean": -0.748}, "equal_relaxation_times": {"field along a": -3.72, "field along c": 0.704, "mean": -2.25}}, "r²SCAN with spin–orbit coupling": {"equal_mean_free_paths": {"field along a": -2.97, "field along c": 3.16, "mean": -0.926}, "equal_relaxation_times": {"field along a": -3.49, "field along c": 0.704, "mean": -2.09}}}, "its_mean_for_equal_paths": {"sign": "All 5 methods with a value have it negative, though they share that assumption.", "range_across_methods_1e-10_m3_C": 0.775, "as_percent_of_their_mean_size": 86.0}, "from_that_mean": {"r²SCAN": {"sign": "as of electrons", "Hall_density_1e22_per_cm3": 6.27, "Hall_density_per_atom": 1.26, "Hall_mobility_for_each_nm_of_path_cm2_V_s": 0.619}, "PBEsol": {"sign": "as of electrons", "Hall_density_1e22_per_cm3": 4.79, "Hall_density_per_atom": 0.961, "Hall_mobility_for_each_nm_of_path_cm2_V_s": 0.823}, "LAK": {"sign": "as of electrons", "Hall_density_1e22_per_cm3": 11.9, "Hall_density_per_atom": 2.39, "Hall_mobility_for_each_nm_of_path_cm2_V_s": 0.326}, "HSE06": {"sign": "as of electrons", "Hall_density_1e22_per_cm3": 8.34, "Hall_density_per_atom": 1.67, "Hall_mobility_for_each_nm_of_path_cm2_V_s": 0.459}, "r²SCAN with spin–orbit coupling": {"sign": "as of electrons", "Hall_density_1e22_per_cm3": 6.74, "Hall_density_per_atom": 1.35, "Hall_mobility_for_each_nm_of_path_cm2_V_s": 0.573}}, "by_band_in_r²SCAN_for_equal_paths": {"about": "The bands near the Fermi level, upwards in energy, but for those with next to no part. Two that a screw axis sticks together on a face of the zone count as one.", "bands": [{"percent_of_the_conductivity": 0.2, "part_of_the_mean_Hall_coefficient_1e-10_m3_C": 0.194}, {"percent_of_the_conductivity": 99.8, "part_of_the_mean_Hall_coefficient_1e-10_m3_C": -1.19}]}, "magnetoresistance": {"about": "The rise of the resistivity in a field, in % and to no finer than 0.001, for equal paths. It depends only on the field times the path. A mean is over fields and currents along x, y and z. These values have no lab check.", "transverse_mean": {"r²SCAN": {"100 T nm": 0.83, "1000 T nm": 21.0}, "PBEsol": {"100 T nm": 0.93, "1000 T nm": 22.0}, "LAK": {"100 T nm": 0.69, "1000 T nm": 20.0}, "HSE06": {"100 T nm": 0.78, "1000 T nm": 20.0}, "r²SCAN with spin–orbit coupling": {"100 T nm": 0.78, "1000 T nm": 20.0}}, "longitudinal_mean": {"r²SCAN": {"100 T nm": 0.29, "1000 T nm": 11.0}, "PBEsol": {"100 T nm": 0.3, "1000 T nm": 12.0}, "LAK": {"100 T nm": 0.26, "1000 T nm": 11.0}, "HSE06": {"100 T nm": 0.27, "1000 T nm": 11.0}, "r²SCAN with spin–orbit coupling": {"100 T nm": 0.28, "1000 T nm": 11.0}}, "in_r²SCAN_at_100_T_nm": {"field along x": {"current along x": 0.28, "current along y": 0.73, "current along z": 1.4}, "field along y": {"current along x": 0.73, "current along y": 0.28, "current along z": 1.4}, "field along z": {"current along x": 0.38, "current along y": 0.38, "current along z": 0.29}}}, "Fermi_surface": {"r²SCAN": {"rho_lambda_1e-16_ohm_m2": {"along a": 15.8, "along c": 16.6, "mean": 16.1}, "mean_speed_1e5_m_s": 8.26, "ballistic_conductance_1e15_S_m2": {"(001)": 0.437, "(100)": 0.449, "(110)": 0.488, "(101)": 0.462, "(111)": 0.48}}, "PBEsol": {"rho_lambda_1e-16_ohm_m2": {"along a": 15.3, "along c": 16.9, "mean": 15.8}, "mean_speed_1e5_m_s": 7.92, "ballistic_conductance_1e15_S_m2": {"(001)": 0.436, "(100)": 0.463, "(110)": 0.499, "(101)": 0.473, "(111)": 0.491}}, "LAK": {"rho_lambda_1e-16_ohm_m2": {"along a": 16.2, "along c": 15.9, "mean": 16.1}, "mean_speed_1e5_m_s": 8.36, "ballistic_conductance_1e15_S_m2": {"(001)": 0.448, "(100)": 0.44, "(110)": 0.482, "(101)": 0.459, "(111)": 0.475}}, "HSE06": {"rho_lambda_1e-16_ohm_m2": {"along a": 16.1, "along c": 16.8, "mean": 16.3}, "mean_speed_1e5_m_s": 9.35, "ballistic_conductance_1e15_S_m2": {"(001)": 0.431, "(100)": 0.441, "(110)": 0.483, "(101)": 0.455, "(111)": 0.475}}, "r²SCAN with spin–orbit coupling": {"rho_lambda_1e-16_ohm_m2": {"along a": 15.9, "along c": 16.7, "mean": 16.2}, "mean_speed_1e5_m_s": 8.2, "ballistic_conductance_1e15_S_m2": {"(001)": 0.435, "(100)": 0.447, "(110)": 0.486, "(101)": 0.46, "(111)": 0.478}}}, "at_0_K": {"Hall_coefficient_1e-10_m3_C": {"r²SCAN": {"equal_mean_free_paths": {"field along a": -3.7, "field along c": 3.19, "mean": -1.4}, "equal_relaxation_times": {"field along a": -3.9, "field along c": 0.675, "mean": -2.38}}}, "largest_change_of_a_component_with_finer_meshes_and_sheets_in_r²SCAN": {"equal_mean_free_paths": {"1e-10_m3_C": 0.002, "percent_of_the_largest_component": 0.1}, "equal_relaxation_times": {"1e-10_m3_C": 0.003, "percent_of_the_largest_component": 0.1}}}, "copper_calculated_likewise": {"Hall_coefficient_at_295_K_1e-10_m3_C": {"with_the_phonons'_scattering": {"r²SCAN": -0.399, "PBEsol": -0.389, "RPBE": -0.477}, "equal_mean_free_paths": {"r²SCAN": -0.357, "PBEsol": -0.358, "LAK": -0.35, "HSE06": -0.375}, "equal_relaxation_times": {"r²SCAN": -0.452, "PBEsol": -0.453, "LAK": -0.444, "HSE06": -0.472}}, "transverse_magnetoresistance_at_100_T_nm_percent": {"r²SCAN": 0.027, "PBEsol": 0.027, "LAK": 0.027, "HSE06": 0.028}}, "structure_in_r²SCAN": {"conventional_cell": {"lengths_A": [3.6343, 3.6343, 9.1124], "angles_deg": [90.0, 90.0, 90.0]}, "primitive_vectors_A": [[-1.8171, 1.8171, 4.5562], [1.8171, -1.8171, 4.5562], [1.8171, 1.8171, -4.5562]], "fractional_sites": [["Lu", 0.0, 0.0, 0.0], ["Ag", 0.3307, 0.3307, 0.0], ["Ag", 0.6693, 0.6693, 0.0]]}, "run_times": ["r²SCAN relaxation of the crystal, with a search for lower electronic states, in our DFT code (3 atoms): 166 s on 32 vCPUs (AMD EPYC).", "r²SCAN Fermi sheets at 295 K, with their orbits in a magnetic field, in our DFT code (3 atoms): 277 s on 16 vCPUs (AMD EPYC 9755).", "r²SCAN Fermi sheets at 0 K, with their orbits in a magnetic field, in our DFT code, 2 runs (3 atoms): 14 to 46 s each on 16 vCPUs (AMD EPYC, Intel Xeon).", "PBEsol Fermi sheets at 295 K, with their orbits in a magnetic field, in our DFT code (3 atoms): 77 s on 16 vCPUs (AMD EPYC).", "LAK Fermi sheets at 295 K, with their orbits in a magnetic field, in our DFT code (3 atoms): 56 s on 16 vCPUs (AMD EPYC).", "HSE06 Fermi sheets at 295 K, with their orbits in a magnetic field, in our DFT code (3 atoms): 150 s on 16 vCPUs (Intel Xeon).", "r²SCAN with spin–orbit coupling Fermi sheets at 295 K, with their orbits in a magnetic field, in our DFT code (3 atoms): 105 s on 16 vCPUs (AMD EPYC).", "r²SCAN phonons and their Hall coefficient, in our DFT code (3 atoms): 1,267 s on 32 vCPUs (Intel Xeon).", "PBEsol relaxation of the crystal, with a search for lower electronic states, in our DFT code (3 atoms): 171 s on 32 vCPUs (Intel Xeon).", "PBEsol phonons and their Hall coefficient, in our DFT code (3 atoms): 815 s on 32 vCPUs (Intel Xeon).", "RPBE relaxation of the crystal, with a search for lower electronic states, in our DFT code (3 atoms): 502 s on 32 vCPUs (Intel Xeon).", "RPBE phonons and their Hall coefficient, in our DFT code (3 atoms): 419 s on 32 vCPUs (AMD EPYC)."]}